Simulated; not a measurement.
{"subject": "A step of wet etching: the Nb–N bond of NbO(OH)₂–NHNbO(OH)₂, attacked in water by water, with 3 further water molecules", "context": "The cluster is a free molecule that stands for one site of the oxidised surface of a nitride of Nb, with no lattice to hold it. A metal starts with at most four neighbours here, fewer than it has in many solids, and so may react far more easily than its film. Its levels include its uptake of water, which is taken to be fast, so they aren't like for like with a nonmetal's. It can take up only the case's own few waters, which it shares with any second metal, so it may still have too few. The etchant is met in rinses and every aqueous bath. Clusters and etchants are crossed systematically, so this needn't be a workable etch, and one step's rate isn't a film's etch rate.", "cluster_smiles": "[O]=[Nb]([OH])([OH])[NH:2][Nb:1](=[O])([OH])[OH]", "etchant_smiles": "[OH2:3]", "numbered_atoms": "1 is the centre, 2 leaves it, and 3 or an atom like it attacks. Protons on N, O, S and halogens are free to move, so the names are of the starting forms.", "total_charge": 0, "method": {"search": "A learned potential (OrbMol-v2), with a correction for the solvent that we fitted to DFT, searched at random for the complexes, intermediates and saddles, with protons passing directly or by way of the other molecules. It kept only paths on which the named etchant breaks the named bond, though a water may bind the centre too, and which leave the cluster's other bonds whole. So an attack by another of the molecules, on another bond or on a capping group may be faster. It also left out structures with a further bridge to a metal, which can be much lower. Most of that search ran on a quicker network that we taught to copy the potential, which then refined the lowest. A second search tried more of the waters on each metal, and other ways of sharing them and their protons, at the minima and saddles of the likelier paths, and a third did so again at those that then seemed to decide the barrier. DFT converged those that seemed clearly lower, and ωB97M-V chose among them. B3LYP-D4 binds each of a metal's ligands about 10 kJ/mol more weakly than ωB97M-V. That, and its liking for H₃O⁺, were then allowed for in choosing those forms, the paths and the side wells. All structures are closed shells, so no path by way of radicals, or of the solid's own electrons and holes, was searched.", "structures_and_vibrations": "B3LYP-D4 in PySCF, in a C-PCM continuum of water with SMD's radii (but at least 2 Å for metals), then converged the lowest candidates, followed each saddle downhill to both its ends by relaxations in short steps, and gave the vibrations, by differences of its forces. Its basis is def2-SVP on H to F, and def2-TZVP on heavier atoms without the main groups' f functions, with diffuse functions on N, chalcogens and halogens. Every structure, vibration and energy here is from DFT or beyond. ", "energies": "Final energies are single points by PySCF, in the def2-TZVPD basis with density fitting, in SMD's continuum of water at 25 °C, with SMD18's radii for Br and I and at least 2 Å for each metal. Elements past Kr have def2's scalar-relativistic core potentials, and there is no other relativity, no spin–orbit coupling and no counterpoise correction. The second continuum is C-PCM, with 1.2 times the van der Waals radii (1.32 Å for H, and at least 2.4 Å for metals) and no surface tensions. The values in a vacuum are on the same structures. There most ions with two or more negative charges don't bind their last electrons, which only the basis holds in. CCSD(T) is a composite estimate of its basis limit in a vacuum, with ωB97M-V's solvation energy added: Hartree–Fock in quadruple zeta, MP2's correlation extrapolated from triple and quadruple zeta (both by PySCF), and Psi4's DLPNO-CCSD(T) less its local MP2 in triple zeta, with its normal cut-offs, but for a tight one on pairs and looser ones on triples. The bases are jun-cc-pV(n+d)Z for H, B to F and Al to Cl, cc-pwCVnZ for the d block, and aug-cc-pwCVnZ less its highest diffuse shell for the heavier p block, with core potentials from Cu on. The d block's outer cores and the heavier p block's d shells are correlated, and other cores are frozen. On 14 small reactions of ours, the local approximation was 0.014 eV (0.6% of their mean size) from canonical CCSD(T) on average, and at most 0.04 eV (3%), and bound every complex a little too weakly.", "charges_and_bond_orders": "Charges, Wiberg's bond orders (both in intrinsic atomic orbitals) and frontier levels are ωB97M-V's in SMD. Atoms are numbered by their lines in that point's own structure, and angles are in degrees.", "free_energies": "A free energy adds to each method's energy the zero-point and thermal terms of a rigid rotor and harmonic oscillator, with Grimme's free-rotor entropy for soft modes, at 1 mol/L. Each state is the lowest arrangement that was found for it, with no symmetry number or entropy of conformers, so values are for one bond. Changes of conformer and of hydrogen bonds, the moves of protons away from an intermediate's centre or within the reactants' and products' complexes, and a metal's uptake of water are all taken to be fast.", "barriers_and_rates": "The barrier is the largest rise in free energy along the path, from the separate reactants, their complex, or any intermediate that is reached before that rise's top. B3LYP-D4, with estimated thermal terms, judges which minima off the path are so reached. But where such a minimum seemed deep enough to raise the barrier, and its way in lay within about 30 kJ/mol of that top, ωB97M-V at 25 °C settles it for all methods. Every method's barrier is along the path that is lowest by ωB97M-V, which needn't be its own lowest. Rates are Eyring's, with no tunnelling or recrossing. The continuum is that of pure water at 25 °C at every temperature, which is a rough stand-in for a hot or concentrated bath, and its own entropy is counted in the energy. Bringing molecules together costs a gas's entropy here, so a barrier from the separate reactants probably grows too fast with temperature, by roughly 15 kJ/mol in 100 K, and these rates give no reliable activation energy."}, "known_errors": "These calculations missed their check against measurements, in every method. On 31 measured rates of molecules in water, ωB97M-V's barriers are 13 kJ/mol (17%) off on average, which is over a hundredfold in rate. It orders 49 of 53 clearly different pairs of molecules' rates rightly, but its differences are about as far off as the measured ones are large. Against 19 etch rates of Si, Ge and their compounds, each taken as one site's barrier, it's 27 kJ/mol (30%) off, and orders only 16 of 21 clear pairs rightly, so it doesn't predict selectivities. Its 22 activation energies are 30 kJ/mol (51%) too low on average. No molecule tested an oxidation, fluoride's attack on Si, or any bond of Si or Ge but Si–O, and nothing tested HfO₂, ZrO₂, a low-k film or any III–V compound but AlN. For metals, ωB97M-V's barriers are 15 kJ/mol (29%) too low on average for eight exchanges on dissolved Al and Ga. Against nine etch rates of metals' oxides they are 44 (54%) too low, and order only 8 of 14 clear pairs rightly. In our own tests, three new searches in place of the one, with an earlier and less thorough way of following them up, moved 102 barriers by 4 kJ/mol (6%) on average, 13 of them by over 10, and by at most 26. Converging and vibrating the structures again in a triple-zeta basis on every atom moved 21 smaller cases' barriers by 1.2 kJ/mol (1.4%) on average, and by at most 4. The forces leave out the grid's response. Adding it, on a finer grid, moved 34 structures' free energies by 0.3 kJ/mol on average (0.4% of a typical barrier), and by at most 3.", "separate_reactants": {"about": "The zero of every level is the cluster alone at 1 mol/L, and the etchant together with its waters at 13.8 mol/L, which is pure water's 55.3 shared among such clusters, each in the continuum. Its metal has taken up no more water there, so the other levels include any that it then binds.", "cluster": {"centre": "Nb6", "centre's_charge": 1.85, "centre's_neighbours": [{"atoms": "Nb6–N5", "group": "NH(Nb), which leaves", "length_ang": 2.009, "bond_order": 0.88, "charge": -1.02, "hydrogen_bonds_accepted": 0}, {"atoms": "Nb6–O7", "group": "OH", "length_ang": 1.924, "bond_order": 0.88, "charge": -0.82, "hydrogen_bonds_accepted": 0, "angle_from_the_leaving_atom": 110}, {"atoms": "Nb6–O8", "group": "O", "length_ang": 1.729, "bond_order": 1.83, "charge": -0.71, "hydrogen_bonds_accepted": 0, "angle_from_the_leaving_atom": 107}, {"atoms": "Nb6–O9", "group": "OH", "length_ang": 1.924, "bond_order": 0.88, "charge": -0.82, "hydrogen_bonds_accepted": 0, "angle_from_the_leaving_atom": 109}], "highest_filled_eV": -10.074, "lowest_empty_eV": 0.548}, "etchant_with_its_waters": {"molecules": "4 H₂O", "highest_filled_eV": -11.552}}, "mechanism": "hydrolysis, in which the metal's uptake of water isn't counted as a step of its own", "lowest_path_found": [{"point": "the reactants' complex", "molecules": "Nb₂H₁₃NO₁₀", "free_energy_at_25_C_kJ_per_mol": {"ωB97M-V": -81.8, "PBE0-D3(BJ)": -56.9, "r²SCAN-D4": -80.8, "LC-ωPBE-D3(BJ)": -85.4, "ωB97M-V in C-PCM": -107.9}, "energy_without_thermal_terms_by_ωB97M-V_kJ_per_mol": -150.7, "centre": "Nb6", "centre's_charge": 1.82, "centre's_neighbours": [{"atoms": "Nb6–N5", "group": "NH₂(Nb), which leaves", "length_ang": 2.239, "bond_order": 0.45, "charge": -0.96, "hydrogen_bonds_accepted": 0}, {"atoms": "Nb6–O7", "group": "OH", "length_ang": 1.956, "bond_order": 0.84, "charge": -0.83, "hydrogen_bonds_accepted": 0, "angle_from_the_leaving_atom": 86}, {"atoms": "Nb6–O8", "group": "OH", "length_ang": 1.957, "bond_order": 0.84, "charge": -0.83, "hydrogen_bonds_accepted": 0, "angle_from_the_leaving_atom": 157}, {"atoms": "Nb6–O9", "group": "OH", "length_ang": 2.055, "bond_order": 0.56, "charge": -0.85, "hydrogen_bonds_accepted": 1, "angle_from_the_leaving_atom": 76}, {"atoms": "Nb6–O11", "group": "O", "length_ang": 1.755, "bond_order": 1.68, "charge": -0.71, "hydrogen_bonds_accepted": 1, "angle_from_the_leaving_atom": 100}, {"atoms": "Nb6–O12", "group": "OH₂", "length_ang": 2.495, "bond_order": 0.16, "charge": -0.75, "hydrogen_bonds_accepted": 0, "angle_from_the_leaving_atom": 78}]}, {"point": "saddle 1", "what": "Between the two ends of its descents, Nb6–N5 breaks.", "unstable_mode_per_cm": "42i", "that_mode_mostly_changes": ["N5–Nb6"], "free_energy_at_25_C_kJ_per_mol": {"ωB97M-V": -53.8, "PBE0-D3(BJ)": -30.8, "r²SCAN-D4": -52.2, "LC-ωPBE-D3(BJ)": -54.2, "ωB97M-V in C-PCM": -76.8}, "energy_without_thermal_terms_by_ωB97M-V_kJ_per_mol": -111.8, "centre": "Nb6", "centre's_charge": 1.85, "centre's_neighbours": [{"atoms": "Nb6–N5", "group": "NH₂(Nb), which leaves", "length_ang": 3.325, "bond_order": 0.04, "charge": -0.91, "hydrogen_bonds_accepted": 0}, {"atoms": "Nb6–O7", "group": "OH", "length_ang": 1.941, "bond_order": 0.84, "charge": -0.83, "hydrogen_bonds_accepted": 0, "angle_from_the_leaving_atom": 74}, {"atoms": "Nb6–O8", "group": "OH", "length_ang": 2.013, "bond_order": 0.64, "charge": -0.86, "hydrogen_bonds_accepted": 1, "angle_from_the_leaving_atom": 73}, {"atoms": "Nb6–O9", "group": "OH", "length_ang": 1.944, "bond_order": 0.84, "charge": -0.83, "hydrogen_bonds_accepted": 0, "angle_from_the_leaving_atom": 72}, {"atoms": "Nb6–O10", "group": "OH₂", "length_ang": 2.233, "bond_order": 0.32, "charge": -0.74, "hydrogen_bonds_accepted": 0, "angle_from_the_leaving_atom": 87}, {"atoms": "Nb6–O12", "group": "O", "length_ang": 1.732, "bond_order": 1.82, "charge": -0.7, "hydrogen_bonds_accepted": 0, "angle_from_the_leaving_atom": 176}]}, {"point": "the products' complex", "molecules": "NbH₈NO₅ + NbH₅O₅", "free_energy_at_25_C_kJ_per_mol": {"ωB97M-V": -128.3, "PBE0-D3(BJ)": -109.2, "r²SCAN-D4": -131.4, "LC-ωPBE-D3(BJ)": -132.7, "ωB97M-V in C-PCM": -152.6}, "energy_without_thermal_terms_by_ωB97M-V_kJ_per_mol": -191.8, "centre": "Nb6", "centre's_charge": 1.88, "centre's_neighbours": [{"atoms": "Nb6–N5", "group": "NH₃(Nb), which leaves", "length_ang": 6.118, "bond_order": 0, "charge": -0.79, "hydrogen_bonds_accepted": 0}, {"atoms": "Nb6–O7", "group": "OH₂", "length_ang": 2.296, "bond_order": 0.27, "charge": -0.74, "hydrogen_bonds_accepted": 0}, {"atoms": "Nb6–O8", "group": "OH", "length_ang": 1.908, "bond_order": 0.93, "charge": -0.83, "hydrogen_bonds_accepted": 0}, {"atoms": "Nb6–O9", "group": "OH", "length_ang": 1.941, "bond_order": 0.85, "charge": -0.83, "hydrogen_bonds_accepted": 0}, {"atoms": "Nb6–O11", "group": "O", "length_ang": 1.752, "bond_order": 1.66, "charge": -0.75, "hydrogen_bonds_accepted": 1}, {"atoms": "Nb6–O12", "group": "OH", "length_ang": 1.966, "bond_order": 0.77, "charge": -0.87, "hydrogen_bonds_accepted": 0}]}], "barrier": {"at_25_C_kJ_per_mol": {"ωB97M-V": 28.0, "PBE0-D3(BJ)": 26.2, "r²SCAN-D4": 28.6, "LC-ωPBE-D3(BJ)": 31.2, "ωB97M-V in C-PCM": 31.1}, "range_over_the_methods_kJ_per_mol": 5.0, "that_range_as_percent_of_ωB97M-V's_barrier": 18, "by_ωB97M-V_it_runs": "from the reactants' complex to saddle 1", "its_parts_by_ωB97M-V_kJ_per_mol": {"energy_in_a_vacuum": 9.5, "the_continuum": 29.3, "zero_point_energy": -8.2, "thermal_enthalpy": 1.6, "minus_T_times_entropy": -4.3}, "the_same_rise_by_the_structures'_B3LYP-D4_kJ_per_mol": 22.6}, "rates": [{"celsius": 25, "barrier_by_ωB97M-V_kJ_per_mol": 28.0, "log10_of_the_rate_per_second_in_pure_water": {"ωB97M-V": 7.9, "PBE0-D3(BJ)": 8.2, "r²SCAN-D4": 7.8, "LC-ωPBE-D3(BJ)": 7.3, "ωB97M-V in C-PCM": 7.3}}, {"celsius": 80, "barrier_by_ωB97M-V_kJ_per_mol": 27.6, "log10_of_the_rate_per_second_in_pure_water": {"ωB97M-V": 8.8, "PBE0-D3(BJ)": 9.1, "r²SCAN-D4": 8.7, "LC-ωPBE-D3(BJ)": 8.3, "ωB97M-V in C-PCM": 8.3}}, {"celsius": 160, "barrier_by_ωB97M-V_kJ_per_mol": 27.0, "log10_of_the_rate_per_second_in_pure_water": {"ωB97M-V": 9.7, "PBE0-D3(BJ)": 9.9, "r²SCAN-D4": 9.6, "LC-ωPBE-D3(BJ)": 9.3, "ωB97M-V in C-PCM": 9.3}}], "net_reaction": {"about": "That bond's reaction with the neutral reagent, between separate molecules in the continuum with no explicit water, each at 1 mol/L but for water, which is pure. The form of [NH2][Nb](=[O])([OH])[OH] that is used has NH₃(Nb) and O(Nb) in place of the named form's NH₂(Nb) and OH(Nb), since none was found that is clearly lower by ωB97M-V. Against eight measured equilibria, ωB97M-V's net reactions are 28 kJ/mol (109%) too favourable for the four in which HF replaces a borate's OH, and 6 (47%) off on average for the rest.", "smiles": "O + [O]=[Nb]([OH])([OH])[NH][Nb](=[O])([OH])[OH] >> [NH2][Nb](=[O])([OH])[OH] + [O]=[Nb]([OH])([OH])[OH]", "free_energy_at_25_C_kJ_per_mol": {"ωB97M-V": -62.0, "PBE0-D3(BJ)": -59.4, "r²SCAN-D4": -65.4, "LC-ωPBE-D3(BJ)": -65.9, "CCSD(T)": -69.5, "ωB97M-V in C-PCM": -52.6}, "energy_without_thermal_terms_by_ωB97M-V_kJ_per_mol": -50.3}, "starts_in_the_search": 12968, "series": ["MO(OH)₂–NHMO(OH)₂, in which what changes is the element M", "NbO(OH)₂–NHNbO(OH)₂ with each etchant"], "structures_ang": {"the separate cluster": ["O 1.255 1.457 -1.244", "Nb 1.661 0.657 0.233", "O 3.178 -0.503 0.009", "O 2.022 1.914 1.643", "N 0.037 -0.434 0.694", "Nb -1.752 -0.740 -0.168", "O -1.504 -1.482 -1.926", "O -2.615 -1.841 0.848", "O -2.686 0.937 -0.311", "H 3.634 -0.669 -0.832", "H 1.944 2.879 1.566", "H 0.176 -0.955 1.574", "H -1.819 -2.357 -2.205", "H -3.532 1.138 0.121"], "the reactants' complex": ["O 0.796 -2.714 -2.128", "Nb 1.137 -1.968 -0.598", "O 1.530 -3.582 0.441", "O -0.833 -2.112 0.359", "N 0.152 -0.023 -1.024", "Nb -0.377 1.679 0.330", "O 0.530 2.823 -0.972", "O -1.538 2.982 1.215", "O -1.696 0.191 0.849", "O 1.629 -1.055 1.609", "O 0.902 1.516 1.521", "O -2.113 1.887 -1.449", "O 2.862 -1.182 -1.007", "H 1.576 -3.543 1.409", "H -0.896 -2.725 1.107", "H 0.744 0.377 -1.759", "H 0.203 2.989 -1.868", "H 2.538 -1.195 1.912", "H -1.260 -1.210 0.642", "H -2.237 0.367 1.634", "H -0.720 -0.265 -1.507", "H -2.427 3.180 0.881", "H -2.306 2.790 -1.748", "H -2.971 1.514 -1.192", "H 1.458 -0.082 1.688", "H 3.318 -0.640 -0.343"], "saddle 1": ["O -3.204 0.623 0.150", "Nb -1.613 0.463 0.824", "O -0.615 1.759 -0.398", "O -1.953 -0.086 2.700", "N -1.124 -1.287 0.003", "Nb 1.596 -1.067 -1.896", "O 1.167 -2.957 -1.796", "O 2.220 -1.033 0.018", "O 0.076 -0.468 -2.951", "O 1.628 1.105 -1.377", "O 0.616 0.312 1.649", "O 2.972 -1.029 -2.948", "O -1.652 2.516 1.975", "H -1.153 2.304 -0.992", "H -2.825 0.084 3.086", "H -1.722 -1.826 -0.622", "H 2.490 -1.892 0.377", "H -0.730 -0.174 -2.495", "H 2.304 1.343 -0.722", "H 0.729 1.421 -0.988", "H 1.266 -0.195 1.079", "H 0.690 -0.059 2.541", "H -0.360 -1.869 0.346", "H 1.754 -3.640 -2.154", "H -1.018 3.177 1.651", "H -1.538 2.476 2.938"], "the products' complex": ["O -0.900 2.263 -2.743", "Nb -0.977 1.465 -1.205", "O -2.849 1.838 -0.740", "O -1.169 -0.452 -1.708", "N -0.640 3.422 -0.002", "Nb 1.650 -2.177 0.917", "O -0.207 -2.505 -0.394", "O 2.114 -1.114 -0.597", "O 3.382 -2.239 1.791", "O -1.058 0.581 1.028", "O 0.680 -1.249 2.043", "O 1.383 -4.120 1.061", "O 0.970 1.263 -0.751", "H -3.224 1.825 0.153", "H -1.219 -0.680 -2.650", "H 3.539 -1.943 2.700", "H -0.664 3.231 1.004", "H -0.384 -0.055 1.380", "H -0.955 -2.949 0.034", "H -1.915 0.236 1.320", "H -1.358 4.127 -0.185", "H 1.696 -0.205 -0.697", "H 1.595 1.905 -1.122", "H 0.828 -4.615 0.440", "H 0.266 3.858 -0.194", "H -0.584 -1.710 -0.882"]}, "run_times": ["search by a learned potential (OrbMol-v2) plus a model of solvation (26 atoms): 589 s on 32 vCPUs (AMD EPYC).", "convergence of saddles, with the descents to their ends, by B3LYP-D4 in C-PCM water, in PySCF, 2 runs (26 atoms): 442 to 909 s each on 16 vCPUs (AMD EPYC).", "relaxation of the lowest candidates by B3LYP-D4 in C-PCM water, in PySCF, 4 runs (26 atoms): 253 to 714 s each on 16 vCPUs (AMD EPYC, Intel Xeon).", "search by a learned potential (OrbMol-v2) plus a model of solvation, 7 runs (9 to 26 atoms): 18 to 732 s each on 16 vCPUs (AMD EPYC).", "vibrations by B3LYP-D4 in C-PCM water, in PySCF, 3 runs (26 atoms): 738 to 891 s each on 32 vCPUs (AMD EPYC, Intel Xeon).", "def2-TZVPD single points in PySCF, in four functionals in SMD water, and in ωB97M-V also in C-PCM and a vacuum, 6 runs (26 atoms): 745 to 984 s each on 8 vCPUs (AMD EPYC).", "relaxation of the lowest candidates by B3LYP-D4 in C-PCM water, in PySCF (14 atoms): 375 s on 8 vCPUs (Intel Xeon).", "vibrations by B3LYP-D4 in C-PCM water, in PySCF (14 atoms): 229 s on 16 vCPUs (AMD EPYC).", "relaxation of the lowest candidates by B3LYP-D4 in C-PCM water, in PySCF, 5 runs (3 to 12 atoms): 17 to 133 s each on 4 vCPUs (AMD EPYC).", "vibrations by B3LYP-D4 in C-PCM water, in PySCF, 5 runs (3 to 12 atoms): 7 to 235 s each on 4 vCPUs (AMD EPYC, Intel Xeon).", "search by a learned potential (OrbMol-v2) plus a model of solvation, 3 runs (3 to 9 atoms): 10 to 244 s each on 4 vCPUs (AMD EPYC, Intel Xeon).", "def2-TZVPD single points in PySCF, in four functionals in SMD water, and in ωB97M-V also in C-PCM and a vacuum, 6 runs (3 to 14 atoms): 18 to 562 s each on 4 vCPUs (AMD EPYC, Intel Xeon)."]}